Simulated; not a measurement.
{"formula": "MoPt2Zn", "space_group": "P4/mmm", "property": "plasma frequency and Fermi velocity", "method": {"name": "r²SCAN", "program": "The DFT code and BoltzTraP2 26.3.1", "known_error": "In our tests on 28 metals, its plasma frequencies missed the measured ones by 13% in the median and were mostly too high, most of all in the magnets Fe and FeSn, at 1.7 and 2.6 times the measured."}, "notes": ["BoltzTraP2 interpolated the bands from 2700 irreducible k-points. The sums over the Fermi surface are at 300 K, without spin–orbit coupling. The plasma frequency is Drude's, unscreened. All electrons are taken to have one mean free path λ, which isn't calculated. Correlations that make electrons heavier are left out.", "These are the figures of the magnetic order that is given, and can change much with that order."], "caution": "The crystal's structure or ground state is in some doubt; see the notes after the results.", "structure": {"cell": {"a": 2.773, "c": 7.641}, "sites": [["Mo", "1a", 0, 0, 0], ["Pt", "2h", 0.5, 0.5, 0.2556], ["Zn", "1b", 0, 0, 0.5]], "relaxed_in": "r²SCAN", "starting_structure": "a calculated one from the Alexandria database"}, "values": {"plasma_frequency_eV": 4.61, "rms_fermi_velocity_1e5_m_per_s": 4.9, "resistivity_times_mean_free_path_1e-16_ohm_m2": 14.1, "lowest_plasma_frequency_eV": 4.43, "highest_plasma_frequency_eV": 4.94, "resistivity_times_mean_free_path_along_best_axis_1e-16_ohm_m2": 13.0, "resistivity_times_mean_free_path_along_worst_axis_1e-16_ohm_m2": 14.7}, "ground_state": {"method": "r²SCAN", "program": "dft", "energy_above_hull_meV_per_atom": 24, "magnetic_order": "antiferromagnetic", "kind_of_order_is_decided_in_this_method": false}, "notes_on_the_results": {"notes": ["The plasma frequency is 4.43 eV in the ab plane and 4.94 along c, with a root mean square of 4.61. On their own k-mesh, these sums have 0.50 states per eV and atom at the Fermi level.", "The resistivity times λ is 14.7 × 10⁻¹⁶ Ω m² in the ab plane and 13.0 along c, with a harmonic mean of 14.1.", "The remaining notes are on the crystal's structure and ground state.", "The magnetic order is undecided, since the lowest states are too close to rank with confidence. Only some starts reach its moments, and DFT often gives such a metal moments that the real one lacks, so this one's may not be real."]}, "run_times": {"this_property": ["r²SCAN single point with band energies, 13 runs (8 atoms, 1,728 k-points, spin-polarised): from 17 s (bands at 72 k-points) to 37 s (bands at 675 k-points) on 16 vCPUs (AMD EPYC), summing to 6.2 min.", "BoltzTraP2, band interpolation and Boltzmann transport, 5 runs (8 atoms, 14 bands): from 8 s (72 irreducible k-points) to 65 s (2,700 irreducible k-points) on 4 vCPUs, summing to 2.0 min.", "Together these used 1.8 vCPU-hours."]}}